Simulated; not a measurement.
{"formula": "ThS2", "space_group": "Pnma", "property": "an error bar on a formation energy", "method": {"name": "BEEF-vdW's ensemble, starting from the crystal as relaxed in r²SCAN", "program": "VASP 6.6.1", "settings": {"compare": "elements"}, "run_in": "BEEF-vdW", "as_run": ["Energies in BEEF-vdW, by VASP. Each spread is one standard deviation over its ensemble of functionals, with the structures and densities held.", "The crystal was relaxed again in BEEF-vdW, and its volume grew by 1.0%."], "by_quantity": ["formation energy: BEEF-vdW, with its ensemble's spread"], "in_general": "The crystal, its elements and competing phases are relaxed in BEEF-vdW, which has an ensemble of variants (Wellendorff et al., 2012). All variants are GGAs with the same dispersion, so their spread misses shared errors. Of our 124 nonmagnetic compounds, 65% had a measured enthalpy within one spread. BEEF-vdW's formation enthalpies averaged 0.18 eV per atom too shallow for insulators, 0.12 for carbides, nitrides and borides, and about right for intermetallics. VASP gives the energies, their parts, forces and stresses, and ASE makes the ensemble's members from the parts. Our own scripts step the structures to their minima, take differences between phases, and work out the members' spread and shares."}, "notes": ["Energies in BEEF-vdW, by VASP. Each spread is one standard deviation over its ensemble of functionals, with the structures and densities held.", "It wasn't set against any competing phase."], "values": {"formation_energy_in_BEEF-vdW_in_eV_per_atom": -2.053, "spread_of_the_formation_energy_over_BEEF-vdW's_ensemble_in_eV_per_atom": 0.194}, "structure": {"cell": {"a": 7.287, "b": 4.31, "c": 8.648}, "sites": [["Th", "4c", 0.2499, 0.25, 0.1163], ["S", "4c", 0.3605, 0.25, 0.4287], ["S", "4c", 0.4729, 0.25, 0.8354]], "relaxed_in": "r²SCAN", "starting_structure": "a measured one from the Crystallography Open Database"}, "notes_on_the_results": {"notes": ["The crystal was relaxed again in BEEF-vdW, and its volume grew by 1.0%.", "Formation energy: −2.053 eV per atom, with a spread of 0.194, from fcc Th (space group Fm-3m) and orthorhombic S₈ (space group Fddd)."], "on_the_method": {"uncertainty_of_the_calculation": {"formation energy": "0.19 eV per atom"}}}, "run_times": {"this_calculation": ["VASP, BEEF-vdW single point, 2 runs (12 atoms): 2.4 min (24 k-points, light settings) and 3.3 min (72 k-points) on 16 vCPUs (AMD EPYC).", "The learned potential PET-OMat, finite-difference Hessian to precondition DFT's relaxation (12 atoms): 7 s on 4 vCPUs (AMD EPYC).", "VASP, BEEF-vdW relaxation (12 atoms, 24 k-points, 3 steps): 4.4 min on 16 vCPUs (AMD EPYC).", "VASP, BEEF-vdW single point with its error ensemble, 2 runs: 16 s (1 atom, 15×15×15 k-mesh) and 3.3 min (12 atoms, 72 k-points) on 16 vCPUs (AMD EPYC).", "VASP, BEEF-vdW single point with its error ensemble (32 atoms, 32 k-points): 2.8 min on 32 vCPUs (AMD EPYC).", "Together these used 5.1 vCPU-hours."]}}